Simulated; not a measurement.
{"formula": "Ba2SmInSe5", "space_group": "Cmc2_1", "property": "the gap in a hybrid made for molecules, with unscreened exchange at long range", "method": {"name": "a long-range corrected hybrid, starting from the crystal as relaxed in r²SCAN+rVV10", "program": "dft", "settings": {"hybrid": "CAM-B3LYP"}, "run_in": "CAM-B3LYP", "as_run": ["The DFT code calculated the crystal as relaxed in r²SCAN+rVV10, with no atom moved, in CAM-B3LYP, which has 19% exact exchange at short range and 65% at long range, with parameters fitted to molecules."], "in_general": "CAM-B3LYP (Yanai et al., 2004) and LC-ωPBE (Vydrov and Scuseria, 2006) lack a crystal's screening. Spin–orbit coupling and zero-point motion are left out. Allowing for those, in our tests CAM-B3LYP's gaps were 1 to 3 eV too wide in semiconductors and main-group oxides, and LC-ωPBE's 4 to 5, reaching 5 and 7 with partly filled d shells. CAM-B3LYP was within about 1 eV in alkali halides and alkaline-earth fluorides. The DFT code gives the levels and the moments. Our own scripts find the band edges, taking levels between the k-mesh's points from a like hybrid of shorter range.", "caveats": ["The 4f electrons of Sm are held in the core, so these bands lack their levels, some of which may really lie inside a gap.", "Our PAW files hold the 4f electrons of Sm in the core, as those of a trivalent ion, so its 4f moments and levels are left out unless a method treats that shell by name."]}, "notes": ["The DFT code calculated the crystal as relaxed in r²SCAN+rVV10, with no atom moved, in CAM-B3LYP, which has 19% exact exchange at short range and 65% at long range, with parameters fitted to molecules.", "The 4f electrons of Sm are held in the core, so these bands lack their levels, some of which may really lie inside a gap."], "values": {"band_gap_by_CAM-B3LYP_in_eV": 4.48}, "structure": {"cell": {"a": 4.302, "b": 18.905, "c": 13.325}, "sites": [["Ba", "4a", 0, 0.1164, 0], ["Ba", "4a", 0, 0.1312, 0.3675], ["Sm", "4a", 0, 0.211, 0.6646], ["In", "4a", 0, 0.4486, 0.2449], ["Se", "4a", 0, 0.0481, 0.6322], ["Se", "4a", 0, 0.2909, 0.021], ["Se", "4a", 0, 0.3143, 0.3158], ["Se", "4a", 0, 0.3588, 0.6813], ["Se", "4a", 0, 0.4948, 0.9166]], "relaxed_in": "r²SCAN+rVV10", "starting_structure": "a measured one from the Crystallography Open Database"}, "notes_on_the_results": {"notes": ["Band gap (CAM-B3LYP): 4.48 eV, direct, at Γ. r²SCAN+rVV10's own gap is 1.51 eV, and direct."]}, "run_times": {"this_calculation": ["CAM-B3LYP single point (18 atoms, 20 k-points): 3.0 min on 32 vCPUs (AMD EPYC).", "The DFT code, double-range-separated hybrid single point with band energies (18 atoms, 20 k-points, bands at 2 k-points): 3.0 min on 32 vCPUs (Intel Xeon).", "Together these used 3.2 vCPU-hours."]}}